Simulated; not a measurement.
{"formula": "AcSF", "space_group": "P4/nmm", "property": "point defect", "of": {"defect": "Ac vacancy"}, "method": {"name": "r²SCAN supercell at one k-point, searched from several starting structures in PBEsol, corrected for its size, and set against HSE06's band edges", "program": "VASP 6.6.1, with our DFT code for the band edges and the permittivity, and pydefect 0.10.1 for the correction", "known_error": "This sort of defect wasn't checked systematically, but donors' levels deeper than 0.1 eV were 0.4 eV from measured ones on average, and anion vacancies' 0.6 eV, and localised holes were up to 0.8 eV too deep; formation energies were 0.5 eV off for Schottky and Frenkel pairs, nearly all in halides, and a like calculation of neutral oxygen vacancies was 0.8 eV off."}, "notes": ["Charges from +3 to −3 were calculated, in a supercell of 48 atoms whose images lie 11.0 Å apart. There, at one mean-value k-point, away from Γ, VASP relaxed 39 defect structures with PBEsol, and then, with r²SCAN, the best at each charge that the defect held. A relaxation stops, often at its first step in the second functional, once it is predicted to gain under 4 meV more in the first or 8 meV in the second, and that gain is counted. One that runs out of steps may have up to 50 meV left. The size correction (after Kumagai and Oba) uses a static permittivity of 15.4 to 15.9 by axis.", "The remaining notes are on the crystal's structure and ground state.", "The gap in r²SCAN is typically 20 to 30% too narrow, by our tests."], "caution": "Some of these results are doubtful; see the notes after them.", "values": {"host_band_gap_eV": 2.92, "stable_charges": [3, 1, -1, -2, -3], "further_charges_may_be_stable": true, "transition_levels": [{"charges": "+3/+1", "above_valence_band_eV": 0.46, "below_conduction_band_eV": 2.46}, {"charges": "+1/-1", "above_valence_band_eV": 1.28, "below_conduction_band_eV": 1.63}, {"charges": "-1/-2", "above_valence_band_eV": 1.34, "below_conduction_band_eV": 1.58}, {"charges": "-2/-3", "above_valence_band_eV": 1.43, "below_conduction_band_eV": 1.49, "kind": "hole localised at the defect"}], "formation_energy_with_fermi_level_at_valence_band_top_eV": {"+3": 0.74, "+1": 1.66, "0": null, "-1": 4.23, "-2": 5.57, "-3": 7.0}, "formation_energy_with_fermi_level_in_mid_gap_eV": 2.62, "growth_for_these_energies": {"favours_the_defect": "most", "chemical_potentials_from_elements_at_0_K_eV": {"Ac": -6.62}, "in_equilibrium_with": ["elemental S", "solid Ac₂SF₄ from Alexandria"]}, "opposite_growth": {"chemical_potentials_from_elements_at_0_K_eV": {"Ac": -0.55}, "in_equilibrium_with": ["solid Ac₂SF₄ from Alexandria", "solid AcS (structure by analogy)"], "adds_to_formation_energy_eV": 6.07}, "unpaired_electrons": {"+3": 0, "+1": 0, "-1": 0, "-2": 1, "-3": 0}, "capture_of_a_carrier": {"charge_before": -2, "captures": "electron", "zero_phonon_line_eV": 1.49, "relaxation_energy_eV": 0.85, "mean_phonon_energy_meV": 25, "huang_rhys_factor": 34.1, "classical_barrier_to_nonradiative_capture_eV": 0.12, "emission_peak_if_radiative_eV": 0.63, "emission_width_at_300_K_eV": 0.51}}, "structure": {"origin_choice": 2, "cell": {"a": 4.218, "c": 7.1}, "sites": [["Ac", "2c", 0.25, 0.25, 0.2299], ["S", "2c", 0.25, 0.25, 0.6566], ["F", "2a", 0.75, 0.25, 0]], "relaxed_in": "r²SCAN", "starting_structure": "a guess, made by putting other elements into another crystal's structure, and relaxing or resizing it with learned potentials"}, "ground_state": {"method": "r²SCAN", "program": "our DFT code", "energy_above_hull_meV_per_atom": 0, "magnetic_order": "none"}, "notes_on_the_results": {"notes": ["Aligned by the mean electrostatic potential, HSE06's valence-band top lies 0.46 eV below r²SCAN's, and its conduction-band bottom 0.05 eV above r²SCAN's, whose gap is 2.41 eV with the supercell's settings. These values leave out spin–orbit coupling, which narrows the ground state's gap by 0.07 eV. Unless it is said below, a deep level stays put while those edges move, so its depth changes by that edge's shift.", "The level (+3/+1) takes more than one electron at once, and there the charge +2 lies at most 0.46 eV higher (which is what a free hole adds to the charge of +1), so the size of any negative U isn't known. The level (+1/−1) takes more than one electron at once, but a charge between may be stable, so a negative U isn't shown. At the level (−2/−3) the hole is localised on a single S (one with 5 Ac neighbours). Its energy is taken from the orbital that it empties, in the distorted cell with that orbital filled, since r²SCAN would spread it out, and moves with the valence-band top from r²SCAN to HSE06.", "At a charge of −3, its 4 nearest F (at first 2.67 Å away) move about 0.25 Å outwards, and its 5 nearest S (at first 3.03 to 3.09 Å away) move about 0.15 Å outwards. At a charge of −1, one S atom nearby moves 1.1 Å towards the site, and then has 1 S at 2.09 Å, while one other S atom moves 0.7 Å towards the site. At a charge of +1, one S atom nearby moves 2.6 Å, into the empty site, and then has 2 S at 2.07 Å. At a charge of +3, one S atom nearby moves 2.5 Å, into the empty site, and then has 2 S at 2.06 Å, and 4 atoms have between them formed 3 S–S bonds of 2.05 to 2.10 Å. At a charge of −2 the defect has the localised hole. 77% of its orbital is on one S. The S's 5 bonds to Ac, of 3.02 to 3.77 Å, lengthen by between 0.12 and 0.36 Å. The S moves 0.30 Å relative to those neighbours.", "At a charge of −2 the defect can capture an electron from the conduction-band bottom, which frees 1.49 eV. The atoms then move, by 3.3 amu^½ Å in mass-weighted distance, and give 0.85 eV to phonons, so the emission peaks at 0.63 eV. Of that relaxation, 0.35 eV is the correction for the cell's size, mostly for the ions' polarisation beyond it. The motion and its forces are only those within the cell. By the forces that set off that motion, the phonons' mean energy is 25 meV, and so the Huang–Rhys factor is 34. That makes the band 0.34 eV wide at half its height in the cold, and 0.51 eV at 300 K. The two states' parabolas cross 0.12 eV up, which is the classical barrier to capture without light. Any error in HSE06's gap passes into these energies. Stiff modes rule the phonons' mean energy, so the Huang–Rhys factor is a lower bound. In our tests in GaN, this method's emission peaks were 0.15 to 0.9 eV too low.", "At a charge of +1 at least one starting structure didn't settle, or rearranged the whole cell, and is left out. At a charge of −1 or above, the vacancy's holes can bond the anions around it in many ways. So further starting structures brought those anions together, or moved one towards the empty site. The most promising new structures, if any, were also relaxed in r²SCAN, and count where it finds them clearly lower. A still lower one isn't ruled out.", "Where this defect's charge is +3 or +1, an atom has left its site, or a carrier lies some way off, so the defect has no clear centre. The size correction's point charge is then put at whichever of several places, among the defect's parts, makes the correction largest. One point charge describes so extended a defect only roughly, so those energies and their levels are less sure.", "By this method a hole also traps itself in the perfect crystal, by 0.34 eV, so no more than the rest of its depth binds it to the defect.", "F₂ is taken as no richer than at 1000 K and 1 bar, and all else is at 0 K. With the Fermi level near enough to the conduction-band bottom its energy is below zero, so it would form until it had pushed the Fermi level back.", "The size correction reaches 2.2 eV, so the energy at a charge of −3 is less sure. The level (+3/+1) lies inside r²SCAN's own valence band, and would leave the gap if it moved with that edge to HSE06's. By this method, the last hole at a charge of +3 is bound hardly more deeply, if at all, than one that traps itself in the perfect crystal, which gains 0.34 eV with its self-interaction avoided. So it may belong or pass to the host, and that charge may not be stable. The charge −2 is stable by only 0.05 eV, which is within this method's error, so it may not be stable at all. Only the nearest neighbours are listed, so longer bonds may be left out. HSE06 often makes so wide a gap too narrow, by a few tenths of an eV or, in the widest, by over 2 eV, so levels may lie further from one edge or both than is given, and one just inside the true gap may be missed. The edges' error also passes into the formation energies of charged states, and of those with a shallow or localised carrier.", "At some charges this defect may be lower with a carrier that traps itself beside it, since such a trap wasn't sought at every charge. So the values that this is likeliest to change aren't given, and the others are for the structures that were found."]}, "run_times": {"this_property": ["Our DFT code, r²SCAN single point (6 atoms, 64 k-points): 4 s on 4 vCPUs (Intel Xeon).", "Our DFT code, HSE06 single point with band energies (6 atoms, 64 k-points, bands at 1 k-point): 24 s on 16 vCPUs (AMD EPYC).", "Our DFT code, r²SCAN single point with band energies (6 atoms, 144 k-points, bands at 4 k-points): 7 s on 4 vCPUs (Intel Xeon).", "Our DFT code, r²SCAN DFPT Γ-point phonons, permittivity and Born charges with their ground state (6 atoms, 128 k-points, 128-point k-mesh for the field's response in a reduced basis, 864-point k-mesh for the sum of the electric susceptibility): 65 s on 16 vCPUs (Intel Xeon).", "pydefect, finite-size charge corrections, 52 runs: 2 to 4 s each on 4 vCPUs, summing to 2.4 min.", "Its runs, timed or not, include those on the perfect crystal, and any on an element, but not those behind its hull of competing phases."]}}